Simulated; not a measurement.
{"formula": "Ag4V2O7", "space_group": "Pbca", "property": "a calculation that gave no result", "of": "relaxed structure and ground state", "method": {"name": "AM05", "program": "VASP 6.6.1", "in_general": "The crystal is relaxed with density functional theory in VASP, a plane-wave PAW code, using AM05, a GGA functional, with spin. DFT starts from a learned potential's guess (PET-MAD or PET-OMat) where that lies near the starting structure, and from the starting structure too where the guess goes far. A few collinear magnetic orders are tried wherever a moment survives, and the relaxation keeps the starting symmetry unless such an order lowers it. All this is at 0 K, for perfectly ordered crystals, without zero-point energy, spin–orbit coupling, a Hubbard U or long-range dispersion forces. VASP gives the energies, forces and stresses, and our own optimiser moves the atoms and the cell, with the stress corrected for the finite cutoff."}, "notes": ["Its times may leave out other runs that it had begun."], "structure": {"relaxed_in": null, "starting_structure": "a measured one from the Crystallography Open Database", "before_relaxation": {"space_group": "Pbca", "cell": {"a": 10.89, "b": 13.925, "c": 18.82}, "sites": [["Ag", "8c", 0.0009, 0.1409, 0.0898], ["Ag", "8c", 0.0018, 0.6235, 0.9165], ["Ag", "8c", 0.0091, 0.1146, 0.4176], ["Ag", "8c", 0.009, 0.1303, 0.9141], ["Ag", "8c", 0.2228, 0.1011, 0.6733], ["Ag", "8c", 0.2485, 0.1221, 0.3294], ["Ag", "8c", 0.2493, 0.1295, 0.8355], ["Ag", "8c", 0.2488, 0.1576, 0.161], ["V", "8c", 0.0142, 0.7493, 0.743], ["V", "8c", 0.0174, 0.0166, 0.2421], ["V", "8c", 0.2451, 0.0032, 0.9981], ["V", "8c", 0.2446, 0.7291, 0.5012], ["O", "8c", 0.01, 0.0818, 0.7089], ["O", "8c", 0.032, 0.622, 0.2105], ["O", "8c", 0.065, 0.5067, 0.3347], ["O", "8c", 0.085, 0.74, 0.324], ["O", "8c", 0.095, 0.6945, 0.6786], ["O", "8c", 0.127, 0.6926, 0.0009], ["O", "8c", 0.132, 0.0846, 0.0049], ["O", "8c", 0.144, 0.2381, 0.7584], ["O", "8c", 0.159, 0.5031, 0.0694], ["O", "8c", 0.168, 0.232, 0.4251], ["O", "8c", 0.168, 0.6114, 0.5003], ["O", "8c", 0.172, 0.0289, 0.2271], ["O", "8c", 0.172, 0.2333, 0.5783], ["O", "8c", 0.179, 0.5078, 0.9175]]}}, "notes_on_the_results": {"notes": ["It was stopped before it finished."]}, "run_times": {"this_calculation": ["The learned potential PET-OMat, first guess at the structure, which DFT may not use (208 atoms): 1.9 min on 4 vCPUs (AMD EPYC).", "VASP, AM05 single point, unfinished, 2 runs (208 atoms, 2 k-points, spin-polarised, light settings): 10 h each on 32 vCPUs (AMD EPYC).", "Together these used 640 vCPU-hours."]}}